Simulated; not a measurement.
{"formula": "CsBr3", "space_group": "Pnma", "property": "band gap under pressure", "method": {"name": "r²SCAN+rVV10, from cells of slightly less and more volume with the shape and atoms relaxed, at 0 K", "program": "dft", "known_error": "In our tests of r²SCAN on nine mostly stiff crystals without moments, the gap's dE/d ln V was on average 1.0 eV from the measured one and its dE/dP 7 meV per GPa, though a soft crystal's error per GPa can be many times that."}, "notes": ["The remaining notes are on the crystal's structure and ground state.", "The gap of a halide in r²SCAN+rVV10 is typically 25 to 35% too narrow, by our tests."], "caution": "Some of these results are doubtful; see the notes after them.", "values": {"gap_slope_with_pressure_meV_per_GPa": -39.1, "gap_slope_with_log_volume_eV": 0.47, "least_direct_gap_slope_with_log_volume_eV": 0.26, "hydrostatic_bulk_modulus_GPa": 12.0}, "structure": {"cell": {"a": 9.818, "b": 6.451, "c": 9.57}, "sites": [["Cs", "4c", 0.1837, 0.25, 0.0406], ["Br", "4c", 0.1206, 0.25, 0.5604], ["Br", "4c", 0.3237, 0.25, 0.3778], ["Br", "4c", 0.4361, 0.25, 0.7593]], "relaxed_in": "r²SCAN+rVV10", "starting_structure": "a calculated one from the Materials Project"}, "ground_state": {"method": "r²SCAN+rVV10", "program": "dft", "energy_above_hull_meV_per_atom": 0, "band_gap_eV": 2.42, "magnetic_order": "none"}, "notes_on_the_results": {"notes": ["With 2% less and more volume (steps of 0.02 in ln V), and the shape and atoms relaxed, the pressure changes by +0.25 and −0.23 GPa, which is a bulk modulus of 12.0 GPa. Each 1% of volume changes a by 0.36%, b by 0.42% and c by 0.21%.", "The r²SCAN+rVV10 gap changes by −10 meV when squeezed and by +9 meV when stretched, so dE/d ln V is 0.47 eV and dE/dP is −39.1 meV per GPa.", "The least direct gap changes by −6 meV when squeezed and by +5 meV when stretched, so its dE/d ln V is 0.26 eV and its dE/dP is −21.6 meV per GPa.", "A slope of under 1 eV in the volume is within the method's error, so even its sign is unsure."]}, "run_times": {"this_property": ["r²SCAN+rVV10 relaxation in a fixed cell, 6 runs (16 atoms, 72 k-points): from 9 s (1 step) to 40 s (5 steps) on 16 vCPUs (AMD EPYC), summing to 1.8 min.", "r²SCAN+rVV10 single point with band energies, 3 runs (16 atoms, 16 k-points, bands at 70 k-points): 14 to 22 s each on 16 vCPUs (AMD EPYC), summing to 53 s.", "Together these used 42 vCPU-minutes."]}}